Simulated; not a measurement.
{"material": "Ir(111) on Ta₂O₅(110) (B-type pentoxide structure)", "family": "metal films on oxides and halides", "design": {"metal": "Ir(111)", "substrate": "Ta2O5(110)"}, "interface": "Ir(111) on Ta₂O₅(110) (B-type pentoxide structure)", "metal_structure": "fcc", "model": "A clean film on a clean face, at 0 K. It is strained to a common cell with at least six of its atoms to a layer, and never to a smaller one or a multiple of that, even where the two lattices match, so it usually meets the face at many different sites. The work of adhesion is the work to part them, or twice the metal's surface energy if that is less. The contact angle follows from it by the Young–Dupré equation.", "method": "r²SCAN+rVV10 with PAW at 450 eV, in the DFT code. The learned potential PET-MAD searched for the face's reconstruction and the film's placing, and DFT relaxed the lowest that it found, with the ceramic's lower half held and the film's outer layers rigid. There is no dipole correction. Each material's crystal and surface energy, and an insulator's band edges, were calculated once beforehand, and aren't among this design's timed runs.", "check_against_measurements": {"summary": "The work of adhesion was compared with published wetting, mostly read at second hand (Harding 1970, Ogino 1973, Li 1992, Gladkikh 2015, and others). Nearly all is of liquid drops, whose works were divided by 0.78, the median ratio of the liquids' measured tensions to the calculated surface energies. On 46 pairs, changes were 0.73 J/m² off, against 0.84 for predicting none, but changes of substrate alone were no better than predicting none, and Fe, Co and Ni on silica came out about 1 J/m² too low. So the least change is supported only for a change of metal. A single contact angle, fitted to all pairs, does better, at 0.60. Pairs that reacted in the laboratory were left out, though some are allowed here, such as Ti on MgO. The angle was not scored, and the height and the barrier are unchecked. Three pairs that were found later, on Y₂O₃ and BaTiO₃, were missed by 0.4 to 0.6 J/m², and leave those figures nearly as they are. Only 16 of the listed crystals were compared, so the rest are unchecked, as are films of Sb, Bi and compounds.", "properties": {"work of adhesion": {"bar": "missed, with an error in a change of 0.73 J/m² where at most 0.45 was allowed, and 73% of signs right where 80% were needed", "least_change_taken_as_resolved": "0.8 J/m²"}}, "failed": {"a work of adhesion's change between two substrates": "an error in a change of 0.68 J/m², against a bar of 0.45 and 0.60 for predicting no change"}}, "warnings": ["There is no Hubbard U, and no spin unless the metal is a magnet, so electrons that pass to the oxide's cations are poorly described."], "work_of_adhesion_J_per_m2": 1.39, "work_to_part_J_per_m2": 1.39, "work_to_part_before_sides_relax_J_per_m2": 1.91, "work_to_part_by_PET_MAD_J_per_m2": 0.89, "given_back_as_sides_relax_J_per_m2": {"film": 0.09, "ceramic": 0.43}, "contact_angle_degrees": 121, "metal_surface_energy_J_per_m2": 2.91, "ceramic_surface_energy_mean_of_both_faces_J_per_m2": 1.43, "first_layer_above_highest_ceramic_atom_angstrom": 2.13, "first_layer_to_nearest_ceramic_atom": {"Ir–O": {"least_angstrom": 2.11, "mean_angstrom": 2.86, "film_atoms": 6, "film_atoms_near_the_least": 2, "near_means_within_angstrom": 0.35}, "Ir–Ta": {"least_angstrom": 2.77, "mean_angstrom": 3.39, "film_atoms": 6, "film_atoms_near_the_least": 3, "near_means_within_angstrom": 0.35}}, "in_the_top_angstrom_of_a_cell_of_the_bare_face": "2 O and 1 Ta", "area_angstrom2": 36.7, "film_principal_strains": [0.0191, -0.058], "angle_as_laid_between_film_shortest_in_plane_bond_and_face_shortest_repeat_degrees": 0.0, "k_mesh": [5, 4, 1], "electron_barrier_with_HSE06_edges_eV": 2.17, "ceramic_HSE06_gap_on_its_mesh_eV": 4.79, "barrier_range_over_the_middle_atoms_eV": 0.75, "barrier_definition": "The bulk's HSE06 conduction edge, lined up on the electrostatic potential at the slab's middle atoms, less the slab's r²SCAN+rVV10 Fermi level. The range is the span of those atoms' line-ups. That span is between single sites of a thin, relaxed slab, and isn't the mean's error. In 173 test designs the innermost atoms alone moved the mean by at most about 0.25 eV.", "bulk_HSE06_and_r2SCAN_edges_seconds_on_16_CPUs": 100, "crystals": ["Ta₂O₅ is indexed in C2/c, with a = 12.782 Å, b = 4.846 Å, c = 5.512 Å, β = 104.2°, as DFT relaxed it. It started from the Crystallography Open Database's entry 1528678, of Nb2O5, which PET-MAD relaxed first."], "structure_relaxed_by_PET_MAD": {"cell_angstrom": [[5.512, 0.0, 0.0], [-1.569, 6.652, 0.0], [0.0, 0.0, 28.203]], "elements": ["O", "Ta", "O", "O", "O", "Ta", "O", "O", "Ta", "O", "O", "O", "Ta", "O", "O", "Ta", "O", "O", "O", "Ta", "O", "O", "Ta", "O", "O", "O", "Ta", "O", "Ir", "Ir", "Ir", "Ir", "Ir", "Ir", "Ir", "Ir", "Ir", "Ir", "Ir", "Ir", "Ir", "Ir", "Ir", "Ir", "Ir", "Ir", "Ir", "Ir", "Ir", "Ir", "Ir", "Ir"], "positions_angstrom": [[-0.274, 4.627, 5.5], [0.214, 2.833, 6.097], [0.276, 0.993, 5.628], [2.724, 0.576, 6.55], [1.899, 3.075, 6.663], [-0.492, 6.116, 6.748], [4.558, 2.713, 7.479], [3.505, 5.5, 7.644], [2.895, 1.831, 7.968], [0.696, 5.204, 8.106], [1.092, 0.964, 8.439], [3.882, 0.627, 9.082], [2.202, 5.169, 9.203], [2.566, 3.295, 9.241], [-0.16, 2.991, 10.24], [0.119, 1.161, 10.19], [3.992, 5.612, 10.294], [1.289, 5.34, 10.954], [1.713, 1.165, 11.188], [-0.56, 4.459, 11.498], [4.453, 0.842, 11.732], [3.447, 3.578, 12.277], [2.816, 0.234, 12.442], [0.619, 3.335, 12.847], [-0.345, 5.775, 12.846], [2.169, 5.538, 13.752], [2.2, 3.572, 13.675], [2.539, 1.502, 13.894], [3.482, 7.767, 16.122], [6.258, 7.776, 15.979], [4.74, 9.972, 16.127], [4.918, 5.552, 16.077], [7.6, 9.994, 16.121], [7.678, 5.532, 15.854], [3.522, 6.258, 18.275], [6.314, 6.274, 18.207], [4.868, 8.467, 18.295], [3.409, 10.719, 18.346], [7.608, 8.48, 18.308], [6.155, 10.707, 18.264], [3.589, 4.749, 20.489], [6.346, 4.749, 20.489], [4.904, 6.966, 20.489], [3.462, 9.184, 20.489], [7.66, 6.966, 20.489], [6.218, 9.184, 20.489], [3.505, 7.705, 22.703], [6.261, 7.705, 22.703], [4.819, 9.923, 22.703], [4.946, 5.488, 22.703], [7.575, 9.923, 22.703], [7.702, 5.488, 22.703]]}, "structure_relaxed_by_DFT": {"cell_angstrom": [[5.512, 0.0, 0.0], [-1.569, 6.652, 0.0], [0.0, 0.0, 28.203]], "elements": ["O", "Ta", "O", "O", "O", "Ta", "O", "O", "Ta", "O", "O", "O", "Ta", "O", "O", "Ta", "O", "O", "O", "Ta", "O", "O", "Ta", "O", "O", "O", "Ta", "O", "Ir", "Ir", "Ir", "Ir", "Ir", "Ir", "Ir", "Ir", "Ir", "Ir", "Ir", "Ir", "Ir", "Ir", "Ir", "Ir", "Ir", "Ir", "Ir", "Ir", "Ir", "Ir", "Ir", "Ir"], "positions_angstrom": [[-0.274, 4.627, 5.5], [0.214, 2.833, 6.097], [0.276, 0.993, 5.628], [2.724, 0.576, 6.55], [1.899, 3.075, 6.663], [-0.492, 6.116, 6.748], [4.558, 2.713, 7.479], [3.505, 5.5, 7.644], [2.895, 1.831, 7.968], [0.696, 5.204, 8.106], [1.092, 0.964, 8.439], [3.882, 0.627, 9.082], [2.202, 5.169, 9.203], [2.566, 3.295, 9.241], [-0.161, 2.986, 10.208], [0.113, 1.152, 10.189], [3.989, 5.609, 10.282], [1.282, 5.332, 10.943], [1.7, 1.133, 11.186], [-0.569, 4.438, 11.489], [4.43, 0.835, 11.718], [3.423, 3.564, 12.221], [2.817, 0.189, 12.438], [0.585, 3.311, 12.788], [-0.37, 5.754, 12.846], [2.148, 5.506, 13.732], [2.172, 3.522, 13.613], [2.493, 1.496, 13.836], [3.488, 7.874, 16.015], [6.254, 7.878, 15.926], [4.728, 10.081, 16.011], [4.917, 5.645, 15.994], [7.613, 10.092, 15.996], [7.698, 5.638, 15.85], [3.521, 6.348, 18.154], [6.309, 6.358, 18.129], [4.867, 8.565, 18.196], [3.41, 10.808, 18.256], [7.604, 8.577, 18.202], [6.162, 10.79, 18.17], [3.598, 4.841, 20.398], [6.354, 4.841, 20.398], [4.912, 7.058, 20.398], [3.471, 9.276, 20.398], [7.669, 7.058, 20.398], [6.227, 9.276, 20.398], [3.513, 7.797, 22.612], [6.269, 7.797, 22.612], [4.828, 10.015, 22.612], [4.955, 5.58, 22.612], [7.584, 10.015, 22.612], [7.711, 5.58, 22.612]]}, "run_times": ["search of a film's placings with PET-MAD (52 atoms): 46 s on 16 vCPUs (AMD EPYC).", "r²SCAN+rVV10 relaxation of a slab, 5 runs (24 to 52 atoms): 22 to 140 s each on 16 vCPUs (AMD EPYC).", "r²SCAN+rVV10 levels of a slab (52 atoms): 38 s on 16 vCPUs (Intel Xeon)."]}